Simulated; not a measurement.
{"formula": "RbAu(SeO4)2", "space_group": "C2/m", "property": "refractive index and optical absorption", "method": {"name": "r²SCAN by independent particles, moved to HSE06's gap, without excitons, local fields, phonons or spin–orbit coupling", "program": "dft", "known_error": "In our tests on 54 crystals with direct gaps over 1.2 eV, it missed the refractive index measured below the gap by 3% on average, while Abbe numbers were about a quarter too high, and absorption near the edge was often only half the measured."}, "notes": ["Local fields, which are strong in a molecule or a molecular ion, would lower the index most along its bonds, and can halve the birefringence. If p, d or f levels of Au form a band edge, spin–orbit coupling mixes them, which can brighten a weak or forbidden transition, though not one that parity forbids, and can shrink the spread between polarisations.", "If this gap lies between the filled and the empty d levels of Au, excitations within that shell can absorb light far below it.", "The onsets share the error of HSE06's gap. In our one test on a compound with trivalent Cu, Ag or Au, the mixed-valent AgO, HSE06's gap was a few tenths of an eV narrower than the measured one, though it often overstates other metals' gaps between d levels.", "Coordinates of k are in the reciprocal axes of the conventional cell.", "The remaining notes are on the crystal's structure and ground state.", "In our tests on compounds of Rh, Ir, Pd, Pt or Au with oxygen or a halogen, the gap in r²SCAN was typically 30 to 50% narrower than HSE06's, which may itself be too wide."], "caution": "Some of these results are doubtful; see the notes after them.", "values": {"refractive_index_at_long_wavelengths": 1.86, "electronic_permittivity": 3.44, "refractive_index_at_589_nm": 1.91, "refractive_index_at_589_nm_by_polarisation": {"at 29° from c": 1.73, "along b": 1.97, "at 56° from a": 2.01}, "birefringence_at_long_wavelengths": 0.235, "birefringence_at_589_nm": 0.279, "abbe_number": 21, "onset_of_direct_absorption_at_1_per_μm_eV": 3.74, "onset_above_band_gap_eV": 0.55, "onset_of_direct_absorption_at_10_per_μm_eV": 3.79, "direct_absorption_at_589_nm_per_μm": 0, "efficiency_of_an_ideal_solar_cell_0.5_μm_thick_by_direct_absorption_percent": 0.6}, "structure": {"cell": {"a": 10.772, "b": 5.27, "c": 7.485, "beta": 116.6}, "sites": [["Rb", "2a", 0, 0, 0], ["Au", "2d", 0, 0.5, 0.5], ["Se", "4i", 0.1991, 0, 0.6552], ["O", "4i", 0.1739, 0, 0.4264], ["O", "4i", 0.3557, 0, 0.8302], ["O", "8j", 0.117, 0.2486, 0.7062]], "relaxed_in": "r²SCAN", "starting_structure": "a measured one from the Crystallography Open Database"}, "ground_state": {"method": "r²SCAN", "program": "dft", "energy_above_hull_meV_per_atom": 0, "magnetic_order": "none"}, "notes_on_the_results": {"notes": ["Every transition is moved up by 1.31 eV, which makes the least direct gap 3.20 eV, as in HSE06. That is also its band gap, to within 0.02 eV.", "The transition across r²SCAN's least direct gap, at a point near k = (0.02, 0.5, −0.47), is forbidden or nearly so: its Kane energy 2|p|²/m is under 0.01 eV. The first transition at that point whose mean Kane energy is 1 eV or more lies 2.57 eV higher.", "Direct absorption that is under 1 per μm, but can still matter in a thick piece, begins at the least direct gap of 3.20 eV.", "Some polarisation reaches 1 per μm at 3.73 eV, and at 4.49 eV all of them do, a spread of 0.76 eV. The first polarisation lies at 46° from a and the last at 10° from c, 80° apart.", "Up to 10 eV, the mean ε₂, smoothed, has 5 peaks, of which the lowest in energy and the most prominent are 1.7 at 4.8 eV, 3.3 at 5.9 eV, 2.3 at 7.2 eV and 3.1 at 9.4 eV.", "Sunlight (AM1.5G) offers 1.1 mA/cm² above the band gap of 3.19 eV, of which a film 500 nm thick on a mirror, with no reflection at its front, absorbs 0.2. With only the radiative loss of a perfect absorber with that gap, a film's efficiency would be 0.6%.", "Spin–orbit coupling, which is left out, widens the least direct gap by 0.08 eV, and may move the onsets by as much.", "In hindsight, the test on AgO probably shows no error of HSE06's."]}, "run_times": {"this_property": ["HSE06 single point with band energies (12 atoms, 60 k-points, bands at 6 k-points): 26 s on 16 vCPUs (AMD EPYC).", "r²SCAN single point with independent-particle optics, 2 runs (12 atoms, 100 k-points): 15 s (1 k-point for the optics, 19 empty bands) and 7.1 min (40 empty bands) on 4 vCPUs (AMD EPYC).", "Together these used 36 vCPU-minutes."]}}